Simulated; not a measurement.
{"fragment": "CH3NH2", "formula": "CH5N", "face": "RhAl(110)", "about": "Part of a network of reactions for the thermal atomic layer deposition of RhAl on itself. The slab was cut from the crystal at rev-vdW-DF2's lattice (a = 2.990 Å), and is 6.4 Å thick, with its lowest 50% of atoms held and Al and Rh outermost. In rev-vdW-DF2 it had the lowest surface energy of 8 endings of 5 low-index faces that aren't polar, each in its smallest cell, at chemical potentials midway between those of the film's equilibria with its two neighbouring solids. In rev-vdW-DF2's tests of this slab with Cl, CO and an adatom, a finer k-mesh than the energies' moved an energy of adsorption by up to 0.04 eV (2.3%), a wider cell (where the site was the same) by 0.009 eV (0.5%), and more held layers by 0.06 eV (3.7%), where the percentages are of those energies' mean size.", "method": "Plane-wave PAW DFT. rev-vdW-DF2 made the structures and vibrations, from starts that learned potentials proposed, and r²SCAN+rVV10, optB88-vdW and RPBE are single points on those structures. optB88-vdW is close kin to rev-vdW-DF2, so their agreement shows little, and RPBE has no dispersion, so it binds large fragments too weakly. A star marks what is adsorbed. Each fragment is alone in its cell on a clean face, where a film that grows is crowded and rough. Energies are electronic, with no zero-point energy unless they say so. The slab is Al32Rh32, with its lowest 32 atoms held, in a cell of 1.01 nm² by 25 Å, with a dipole correction. Its k-mesh is 2×2 shifted for structures and 3×3 for energies, which are extrapolated from a Gaussian smearing of 0.2 eV. Each energy had a search for lower electronic states. rev-vdW-DF2's also tested for a magnet, and the other methods have spin only where it found one. Free molecules and solids were relaxed in rev-vdW-DF2 too, in cells and meshes of their own, and each method has one cutoff for them and the slab. Atoms count as bonded within 1.22 times the sum of their covalent radii plus 0.1 Å, and hollows of different stacking aren't told apart. Wavenumbers are with the slab held still, so by the reduced mass the stretch of a bond to one of its atoms is too low, by up to about half where that atom is much the lighter.", "search": "The learned potential PET-MAD relaxed 40 starts, which were made by docking it at random sites. It then tried 16 changes to the lowest. Another learned potential relaxed 96 more starts. DFT relaxed 5 of the proposed structures.", "known_errors": ["Against 9 binding energies of H, O and small molecules on Ru, Rh and Ir, derived from measurements, the mean absolute error was 0.33 eV (29% of the mean size) in rev-vdW-DF2, 0.49 (43%) in r²SCAN+rVV10, 0.33 (29%) in optB88-vdW and 0.29 (25%) in RPBE. In rev-vdW-DF2, all of them were too strong. RPBE's error is mostly that of NH₃ and two alkanes, which it binds too weakly or not at all. In rev-vdW-DF2, 7 differences between them of over 0.2 eV (0.61 on average) were 25% off, and 100% had the right sign. So rev-vdW-DF2 missed our pass mark (0.2 eV and 25%, with differences under 50% off and 85% right in sign). Trends between faces are barely tested. No measured case had a halogen, a precursor or a large ligand, or was on Mo or a compound.", "A random 75 early fragments were searched again, about three times as hard and from another seed. In rev-vdW-DF2 that found a state over 0.1 eV lower (3% of a mean formation energy) in 6 of them, by at most 0.8 eV. The larger ones among them had had about 50 to 65 starts on PET-MAD, where later ones have 112."], "adsorption_energy_eV": {"reaction": "CH3NH2(g) → CH3NH2*", "rev-vdW-DF2": -1.07, "r²SCAN+rVV10": -1.15, "optB88-vdW": -1.11, "RPBE": -0.49, "range": "0.66 eV, 69% of their mean size (0.08 eV without RPBE)", "signs": "agree"}, "formation_energy_eV": {"reaction": "CH4(g) + NH3(g) → CH3NH2* + H2(g)", "rev-vdW-DF2": -0.03, "r²SCAN+rVV10": 0.0, "optB88-vdW": -0.08, "RPBE": 0.67, "range": "0.75 eV, 385% of their mean size (0.08 eV without RPBE)", "signs": "differ, but only by RPBE's"}, "desorption": {"about": "Whole, by detailed balance with an ideal gas, assuming that every collision sticks with no barrier, on 15 sites a nm². It may react sooner. The adsorbate's atoms vibrate harmonically on a rigid slab, with imaginary modes and those under 50 cm⁻¹ raised to that, which understates the entropy of what is loosely bound.", "°C": [200, 300, 400], "rev-vdW-DF2_zero_point_change_on_adsorbing_eV": 0.08, "free_energy_of_adsorption_at_10_Pa_eV": {"rev-vdW-DF2": [0.17, 0.42, 0.66], "r²SCAN+rVV10": [0.09, 0.33, 0.57], "optB88-vdW": [0.13, 0.38, 0.62], "RPBE": [0.76, 1.0, 1.24]}, "log10_rate_constant_per_s": {"rev-vdW-DF2": [6.0, 7.8, 9.0], "r²SCAN+rVV10": [5.1, 7.0, 8.4], "optB88-vdW": [5.6, 7.4, 8.7], "RPBE": [12.2, 12.9, 13.3], "range": [7.1, 5.9, 4.9], "range_without_RPBE": [0.9, 0.8, 0.6]}}, "in_rev-vdW-DF2": {"bonded": "N to 1 Al", "bonds_to_the_slab_Å": {"N5–Al(s)": [2.08]}, "own_bonds_Å": {"C1–H2": 1.1, "C1–H3": 1.1, "C1–H4": 1.1, "C1–N5": 1.49, "N5–H6": 1.03, "N5–H7": 1.03}, "bader_charge_e": -0.07, "bader_charges_e": {"C1": 0.29, "H2": 0.03, "H3": 0.01, "H4": 0.03, "N5": -1.17, "H6": 0.37, "H7": 0.37}, "work_function_eV": {"clean": 5.05, "with_it": 4.08}, "largest_move_of_a_slab_atom_Å": 0.24, "wavenumbers_cm-1": "51 73 113 188 216 326 578 963 974 991 1186 1278 1400 1438 1444 1571 2940 3020 3021 3288 3357", "poses_and_their_eV_above_it_on_the_structures_mesh": [["N to 1 Al", 0.0], ["N to 1 Al", 0.02], ["N to 1 Rh", 0.06]], "structure_Å": "C1 0.00 0.00 3.13; H2 -0.99 -0.40 2.86; H3 0.18 -0.13 4.21; H4 0.01 1.07 2.87; N5 1.03 -0.70 2.32; H6 1.05 -1.70 2.53; H7 1.97 -0.34 2.53; Al(s) 0.88 -0.59 0.24"}, "run_times": ["a search for a fragment's poses with the learned potential PET-MAD (71 atoms): 106 s on 16 vCPUs (AMD EPYC).", "relaxations with a learned potential, and not DFT (71 atoms): 10 s on one shared H100.", "rev-vdW-DF2 relaxation of a slab, 6 runs (64 to 71 atoms): 21 to 486 s each on 16 vCPUs (AMD EPYC, Intel Xeon).", "rev-vdW-DF2 single point on a slab, with a search for lower electronic states, 3 runs (64 to 71 atoms): 12 to 215 s each on 16 vCPUs (AMD EPYC, Intel Xeon).", "r²SCAN+rVV10 single point on a slab, with a search for lower electronic states, 2 runs (64 to 71 atoms): 72 to 237 s each on 16 vCPUs (AMD EPYC, Intel Xeon).", "optB88-vdW single point on a slab, with a search for lower electronic states, 2 runs (64 to 71 atoms): 21 to 31 s each on 16 vCPUs (AMD EPYC).", "RPBE single point on a slab, with a search for lower electronic states, 2 runs (64 to 71 atoms): 18 to 33 s each on 16 vCPUs (AMD EPYC).", "rev-vdW-DF2 force constants of an adsorbate by finite differences in the DFT code, 2 runs (71 atoms): 187 to 287 s each on 16 vCPUs (AMD EPYC)."]}